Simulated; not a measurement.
{"series": "Capture at the levels of Cu_Al in zinc-blende AlAs", "what_changes": "the charge", "about": "These values are gathered from the members' own records, and the series may have further members that aren't given here. A pair of members is compared in the methods that have both. The methods disagree on it if two put it in opposite orders, each by more than any stated margin, and it's otherwise too close to tell if one is within that margin. Signs are counted likewise. A percentage is null where the mean size is within the margin. Agreement between methods doesn't show that they're right.", "quantities": [{"quantity": "the level above the valence band, in eV", "methods_and_checks": ["DFT, in supercells of 120 to 224 sites, with the screened hybrid HSE06, r²SCAN with 1/ε∞ of exact exchange (DD-r²SCAN), the middle-range hybrid HISS and plain r²SCAN. Each has its own band edges and its own curves, along the line between the two charges' minima. A small v is a vacancy. HSE06's levels passed their lab check, missing 55 measured ones, mostly in Si, Ge and GaN, by 0.13 eV on average (10% of the gap), while HISS's and r²SCAN's failed it. HSE06's differences within a host missed by 0.14 eV, nearly their own mean size, its only three in oxides were about 0.4 eV too shallow, and no gate oxide or silicon nitride was checked."], "members": [{"member": "(+1/0)", "note": "Its own record has further notes.", "HSE06": 0.08, "DD-r²SCAN": 0.17, "HISS": 0.16, "r²SCAN": 0.03}, {"member": "(0/-1)", "note": "Its own record has further notes.", "DD-r²SCAN": 0.6, "HISS": 0.59, "r²SCAN": 0.41}, {"member": "(-1/-2)", "HSE06": 1.04, "DD-r²SCAN": 1.2, "HISS": 1.17, "r²SCAN": 0.95}]}, {"quantity": "the mean of the two charges' relaxation energies, in eV", "methods_and_checks": ["DFT, in supercells of 120 to 224 sites, with the screened hybrid HSE06, r²SCAN with 1/ε∞ of exact exchange (DD-r²SCAN), the middle-range hybrid HISS and plain r²SCAN. Each has its own band edges and its own curves, along the line between the two charges' minima. A small v is a vacancy. These missed their lab check: 20 in HSE06, mostly in GaN, were too large by 0.17 eV on average (53% of their mean), as an offset and not a factor, though changes within a host were good to 28%."], "members": [{"member": "(+1/0)", "note": "Its own record has further notes. HSE06's and r²SCAN's rest on an extended curve.", "HSE06": 0.15, "DD-r²SCAN": 0.14, "HISS": 0.19}, {"member": "(0/-1)", "note": "Its own record has further notes.", "HSE06": 0.16, "DD-r²SCAN": 0.16, "HISS": 0.19, "r²SCAN": 0.11}, {"member": "(-1/-2)", "HSE06": 0.15, "DD-r²SCAN": 0.15, "HISS": 0.17, "r²SCAN": 0.13}]}, {"quantity": "the classical barrier to capturing a hole, in eV, where the level is in the gap and the curves give one under 2.5"}]}